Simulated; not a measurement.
{"formula": "MnCoAl2", "space_group": "P4/mmm", "property": "vacancy", "of": {"defect": "Al vacancy", "charge": 0}, "method": {"name": "r²SCAN supercell, relaxed in a fixed cell", "program": "dft", "known_error": "In 25 pure metals the vacancy's energy was 0.3 eV from the measured one on average and up to 1.1 eV off; no alloy or metallic compound was checked, and of magnetic compounds only two oxides, whose O vacancies were 0.3 and 0.9 eV too high."}, "notes": ["The remaining notes are on the crystal's structure and ground state.", "r²SCAN puts the magnetic metals Cr, Fe and Co too low in energy beside many of their compounds, so one that has been made can seem unstable, most of all where that element is among its competing phases.", "r²SCAN can give a metal moments that are too large, or that the real one lacks, and can choose the wrong order."], "caution": "The crystal's structure or ground state is in some doubt; see the notes after the results.", "structure": {"cell": {"a": 2.801, "c": 6.32}, "sites": [["Mn", "1a", 0, 0, 0], ["Co", "1b", 0, 0, 0.5], ["Al", "2h", 0.5, 0.5, 0.2737]], "relaxed_in": "r²SCAN", "starting_structure": "a calculated one from the Materials Project"}, "values": {"formation_energy_with_its_atom_put_in_its_element_eV": null, "element_as": null, "change_of_net_moment_muB": null}, "ground_state": {"method": "r²SCAN", "program": "dft", "energy_above_hull_meV_per_atom": 20, "magnetic_order": "ferrimagnetic"}, "notes_on_the_results": {"notes": ["Its energy isn't settled. It changes the moments of atoms over 5.3 Å away by up to 0.4 μB, so the supercell has left the crystal's magnetic state. In a supercell of 64 atoms that repeats every 10.1 Å, the calculation gave 2.18 eV for the vacancy, against fcc Al (space group Fm-3m). The cell's net moment changed by +4.55 μB. A lone vacancy's energy in this crystal may be very different, so nothing here counts as a value. A learned potential (PET-OMat) gave DFT its first guess.", "The remaining notes are on the crystal's structure and ground state.", "Learned potentials relaxed some other structures of this formula and put them higher, and DFT didn't calculate them, so one may still be lower."]}, "run_times": {"this_property": ["The learned potential PET-OMat, relaxations of a supercell with a vacancy (63 atoms, 1 defect position): 41 s on 16 vCPUs (AMD EPYC).", "r²SCAN relaxation in a fixed cell, 3 runs (3×3×3 k-mesh, spin-polarised, 4 steps): from 9.5 min to 19 min (both of those: 63 atoms) on 16 vCPUs (Intel Xeon), summing to 44 min.", "r²SCAN single point, 2 runs (4 atoms, spin-polarised): 14 s (432 k-points) and 53 s (3,072 k-points) on 4 vCPUs (Intel Xeon).", "r²SCAN single point, 2 runs (63 atoms, spin-polarised): 12 min (3×3×3 k-mesh) and 2.5 h (192 k-points) on 16 vCPUs (Intel Xeon).", "Together these used 55 vCPU-hours.", "Its runs, timed or not, include those on the perfect crystal, but not any shared ones behind its element's energy."]}}